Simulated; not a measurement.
{"formula": "YCo9Si4", "space_group": "I4/mcm", "property": "pair of antisites", "of": {"defect": "Co and Si on each other's sites", "charge": 0}, "method": {"name": "r²SCAN supercell, relaxed in a fixed cell", "program": "dft", "known_error": "It wasn't checked against measurement; in our tests larger cells changed it by up to 0.52 eV, and may change it by more where the two atoms aren't neighbours or leave their sites."}, "notes": ["Two nearby atoms of unlike elements, from among Co, Si and Y, were exchanged in a ferromagnetic supercell of 112 atoms that repeats every 10.8 Å, and all atoms were relaxed in the fixed cell.", "An element's sites are numbered in the order in which the structure lists them.", "The remaining notes are on the crystal's structure and ground state.", "r²SCAN puts the magnetic metals Cr, Fe and Co too low in energy beside many of their compounds, so one that has been made can seem unstable, most of all where that element is among its competing phases.", "r²SCAN can give a metal moments that are too large, or that the real one lacks, and can choose the wrong order."], "structure": {"cell": {"a": 7.645, "c": 11.542}, "sites": [["Y", "4a", 0, 0, 0.25], ["Co", "4d", 0, 0.5, 0], ["Co", "16k", 0.0685, 0.196, 0], ["Co", "16l", 0.1297, 0.6297, 0.3194], ["Si", "16l", 0.1672, 0.6672, 0.1247]], "relaxed_in": "r²SCAN", "starting_structure": "a calculated one from the Materials Project"}, "values": {"energy_to_exchange_two_nearby_atoms_eV": 1.02}, "ground_state": {"method": "r²SCAN", "program": "dft", "energy_above_hull_meV_per_atom": 9, "magnetic_order": "ferromagnetic"}, "notes_on_the_results": {"notes": ["The cheapest pair that stays exchanged is Co2–Si (2.49 Å), whose exchange takes 1.02 eV.", "The mean distance to the atoms that were nearest to each site goes from 2.37 to 2.35 Å with Si on Co2's site (4 Co and 1 Si, which end at 2.26 to 2.54 Å) and from 2.41 to 2.41 Å with Co on Si's site (8 Co and 1 Si, which end at 2.31 to 2.54 Å).", "The exchanged atoms' moments: Co +2.0 μB, against +1.6 on its own site. Each is counted in a sphere whose size follows the atom's shortest bond, so part of a change can come from that. It changes the crystal's net moment by +1.78 μB.", "A learned potential (PET-OMat) gave DFT its first guesses, and found no other low minimum by pushing the atoms around this pair, leaving aside any in which it goes back. Also relaxed: Co2–Si (2.53 Å), 0.09 eV higher; Co1–Si (2.31 Å), 0.33 eV higher; Co3–Si (2.28 Å), 0.58 eV higher; Co3–Si (2.38 Å), 0.65 eV higher; Co3–Y (4.98 Å), 5.54 eV higher; Co2–Y (4.96 Å) from its first guess, 5.95 eV higher; Co2–Y (4.96 Å) from a pushed guess, 6.03 eV higher. Part of that comparison is only on the relaxation's coarser k-points. Co2–Y (3.29 Å), Co3–Y (3.10 Å) and Si–Y (3.19 Å) don't count, since on relaxing one of the two atoms goes back to its own site. Further pairs were relaxed only with that potential, which puts Si–Y (5.45 Å) and Si–Y (5.18 Å) higher, though it can misrank them, but can't rule out Co1–Y (4.79 Å)."]}, "run_times": {"this_property": ["Choice of a supercell, 2 runs: 1 to 2 s each on 16 vCPUs (AMD EPYC).", "The learned potential PET-OMat, relaxations of a supercell with an antisite pair, 2 runs (112 atoms): 86 s (4 defect positions) and 90 s (9 defect positions) on 16 vCPUs (AMD EPYC).", "r²SCAN relaxation in a fixed cell, 13 runs (112 atoms, 3×3×3 k-mesh, spin-polarised): from 6.1 min (6 steps) to 71 min (24 steps) on 16 vCPUs, summing to 7.3 h.", "r²SCAN single point, 12 runs (spin-polarised): from 31 s (28 atoms, 108 k-points) to 50 min (112 atoms, 3×3×3 k-mesh) on 16 vCPUs, summing to 3.6 h.", "r²SCAN single point, 3 runs (112 atoms, 108 k-points, spin-polarised): 23 to 26 min each on 32 vCPUs (Intel Xeon), summing to 71 min.", "Together these used 213 vCPU-hours.", "Its runs, timed or not, include those on the perfect crystal."]}}